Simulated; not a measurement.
{"formula": "Li2In2SiS6", "space_group": "Cc", "property": "piezoelectric response", "method": {"name": "r²SCAN, from the Berry phases and stresses of strained cells, the Born charges and the vibrations at Γ, at 0 K", "program": "dft", "known_error": "In our tests of r²SCAN on three crystals like wurtzite, d₃₃ was 2 to 20% from the measured one, and a soft crystal's coefficients, or those whose electrons' and atoms' parts largely cancel, can be much further off."}, "notes": ["The coefficients are the independent ones of one domain, in Voigt's notation, with x along a and y in the plane of a and b. e is for a held strain, and d for a free crystal. Both change sign in the inverted crystal.", "The remaining notes are on the crystal's structure and ground state.", "The gap in r²SCAN is typically 20 to 30% too narrow, by our tests."], "structure": {"cell": {"a": 12.17, "b": 7.077, "c": 12.15, "beta": 110.04}, "sites": [["Li", "4a", 0, 0.101, 0], ["Li", "4a", 0.2082, 0.2937, 0.6599], ["In", "4a", 0.0218, 0.4022, 0.3093], ["In", "4a", 0.344, 0.0694, 0.0046], ["Si", "4a", 0.2741, 0.2322, 0.2483], ["S", "4a", 0.0159, 0.2545, 0.4916], ["S", "4a", 0.2007, 0.2563, 0.0638], ["S", "4a", 0.2065, 0.0142, 0.7998], ["S", "4a", 0.2259, 0.4768, 0.3226], ["S", "4a", 0.3953, 0.2293, 0.6189], ["S", "4a", 0.4587, 0.2428, 0.3046]], "relaxed_in": "r²SCAN", "starting_structure": "a measured one from the Crystallography Open Database"}, "values": {"largest_longitudinal_e_C_per_m2": 0.24, "largest_longitudinal_d_pC_per_N": 6.0, "largest_shear_d_pC_per_N": 11.3, "size_of_hydrostatic_d_pC_per_N": 1.0, "largest_longitudinal_g_mV_m_per_N": 75.7, "largest_thickness_coupling_k2_percent": 1.1, "largest_shear_thickness_coupling_k2_percent": 3.0, "largest_clamped_film_e31f_C_per_m2": 0.24, "largest_harvesting_figure_GPa": 0.78, "e_C_per_m2": {"e11": 0.17, "e12": -0.04, "e13": -0.06, "e15": 0.08, "e24": 0.16, "e26": -0.16, "e31": 0.05, "e32": 0.08, "e33": -0.23, "e35": -0.06}, "d_pC_per_N": {"d11": 4.6, "d12": -2.7, "d13": -1.3, "d15": 4.8, "d24": 8.5, "d26": -7.4, "d31": 0.6, "d32": 3.1, "d33": -4.5, "d35": -3.4}, "elastic_constants_GPa": {"C11": 60.6, "C12": 22.2, "C13": 16.9, "C22": 42.9, "C23": 15.1, "C33": 65.3, "C44": 17.2, "C55": 20.8, "C66": 19.7, "C15": -5.2, "C25": -0.9, "C35": -3.2, "C46": -1.3}}, "ground_state": {"method": "r²SCAN", "program": "dft", "energy_above_hull_meV_per_atom": 0, "magnetic_order": "none"}, "notes_on_the_results": {"notes": ["The longitudinal e is largest in size along (x, y, z) = (0.15, 0.00, 0.99), at −0.24 C/m². Of that, +0.31 comes from the electrons with the atoms held, and −0.55 from the atoms' shifts.", "A plate's most nearly longitudinal thickness vibration has a coupling k² of up to 1.1%, with the plate's normal along (x, y, z) = (0.22, 0.00, 0.98). Along it, the static permittivity with the cell held is 8.9, and the stiffness against stretching is 62 GPa. A shear thickness vibration's k² is up to 3.0%, with the normal along b. Its motion is along (x, y, z) = (0.90, 0.00, −0.44), with an e of 0.21 C/m² in size and a stiffness at zero field of 20.3 GPa. The static permittivity along that normal is 8.1.", "In a film that its substrate holds in the plane, the transverse coefficient e₃₁,f, which is the charge on its faces for a stretch in the plane, is up to 0.24 C/m² in size, with the film's normal along (x, y, z) = (−0.13, 0.88, 0.46). With that normal, e₃₁,f is −0.24 C/m² for a stretch along (x, y, z) = (−0.28, −0.47, 0.84), against −0.10 for one across that. Of the −0.24, +0.19 comes from the electrons with the atoms held, and −0.43 from the atoms' shifts. The harvesting figure e₃₁,f²/ε is up to 0.78 GPa, with the normal along (x, y, z) = (−0.10, 0.88, 0.46), where the film's relative permittivity is 8.5.", "In size, the largest longitudinal d is 6.0 pC/N, along (x, y, z) = (−0.40, 0.81, 0.43). The largest voltage coefficient g of a plate with electrodes on its faces, which is d over the free crystal's permittivity, both along its normal, is 75.7 mV m/N, along (x, y, z) = (−0.38, 0.83, 0.41). The largest shear coefficient of any cut is 11.3 pC/N in size, with the field along b, and the shear in a plane that contains the field. The hydrostatic coefficient, which is the polarisation that an equal pressure on all sides gives, is 1.0 pC/N in size."]}, "run_times": {"this_property": ["r²SCAN DFPT Γ-point phonons, permittivity and Born charges with their ground state (22 atoms, 32 k-points, further k-points of its own for the field's response): 8 s on one H100 GPU.", "r²SCAN single point with Berry-phase polarisation, 9 runs (22 atoms, 4×4×4 k-mesh): 8 to 23 s each on 16 vCPUs, summing to 1.9 min.", "Together these used 30 vCPU-minutes and 8 s of an H100."]}}